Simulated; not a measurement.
{"formula": "Zr5Au3", "space_group": "P4/mmm", "property": "magnetic moments under pressure", "method": {"name": "r²SCAN, from cells of slightly less and more volume with the shape and atoms relaxed, at 0 K", "program": "dft", "known_error": "In our tests of r²SCAN on three strongly magnetic metals, the net moment's fall with pressure was within 12% of the measured one in two of them, but three times too small in YFe₂, and in 29 crystals whose d ln m/d ln V was 1 or more, another meta-GGA found no magnetic order in half, and typically differed by a factor of two in the rest."}, "notes": ["The values leave out spin–orbit coupling.", "The remaining notes are on the crystal's structure and ground state.", "r²SCAN can give a metal moments that are too large, or that the real one lacks, and can choose the wrong order."], "caution": "The crystal's structure or ground state is in some doubt; see the notes after the results.", "values": {"log_moment_slope_with_log_volume": 2.38, "hydrostatic_bulk_modulus_GPa": 128}, "structure": {"cell": {"a": 3.314, "c": 15.17}, "sites": [["Zr", "1a", 0, 0, 0], ["Zr", "2g", 0, 0, 0.241], ["Zr", "2h", 0.5, 0.5, 0.3778], ["Au", "1b", 0, 0, 0.5], ["Au", "2h", 0.5, 0.5, 0.1263]], "relaxed_in": "r²SCAN", "starting_structure": "a calculated one from the Alexandria database"}, "ground_state": {"method": "r²SCAN", "program": "dft", "energy_above_hull_meV_per_atom": 24, "magnetic_order": "antiferromagnetic", "kind_of_order_is_decided_in_this_method": false}, "notes_on_the_results": {"notes": ["With 2% less and more volume (steps of 0.02 in ln V), and the shape and atoms relaxed, in the same magnetic order, the pressure changes by +2.68 and −2.46 GPa, which is a bulk modulus of 128 GPa. Each 1% of volume changes a by 0.35% and c by 0.30%.", "The integral of the spin density's size, which is 0.12 μB per atom, changes by −4.79% when squeezed and by +4.74% when stretched, so d ln m/d ln V is 2.38.", "The remaining notes are on the crystal's structure and ground state.", "The magnetic order is undecided, since the lowest states are too close to rank with confidence.", "In its magnetic order, a distortion shifts atoms by up to 0.06 Å, which is averaged out in the structure that is given."]}, "run_times": {"this_property": ["r²SCAN relaxation in a fixed cell, 8 runs (32 atoms, 128 k-points, spin-polarised): from 97 s (3 steps) to 3.0 min (4 steps) on 16 vCPUs (AMD EPYC), summing to 18 min."]}}